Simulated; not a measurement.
{"formula": "V2RuGe", "space_group": "P2_1/m", "property": "optical response and colour of a metal", "method": {"name": "r²SCAN", "program": "dft", "known_error": "In our tests on 21 metals, its reflectance near 633 nm missed the measured one by 4 percentage points in the median, but by 19 to 28 in copper, TiN and AuAl₂, and in an earlier test by 38 in VN."}, "notes": ["The spectrum is that of independent particles, without local fields or spin–orbit coupling. The free electrons' damping isn't calculated, but taken as 0.1 eV. The transitions between bands are smeared by 0.1 eV, and their lifetimes, which would smooth peaks and dips, are left out.", "A reflectance is a flat surface's at normal incidence, and the colour is that of its mirror reflection in daylight. They and ε are means over polarisations. The film is free-standing and has that mean ε, and the sunlight is AM1.5G. The sphere is far smaller than the wavelength, and a value for a range is a mean over photon energy.", "The lowest plasmon is taken as the first energy at which ε₁ rises through zero with an ε₂ under 2, or under 5 if that zero is sharp. The strongest peak of energy loss can lie far higher. Over 8 eV ε₁ often grazes zero, so the plasmon can be many eV wide, and another zero could have counted. Its energy hasn't been tested against measurement."], "values": {"unscreened_plasma_energy_of_free_electrons_eV": 3.32, "least_unscreened_plasma_energy_over_polarisations_eV": 2.08, "polarisation_of_plasmon_and_onset": "in the direction in which the crystal conducts best", "lowest_plasmon_eV": 20.61, "interband_onset_eV": null, "reflectance_percent": {"450 nm": 58, "550 nm": 57, "633 nm": 59, "650 nm": 59}, "permittivity_at_633_nm": {"ε1": 6.9, "ε2": 33}, "interband_ε2": {"0.5 eV": 58, "0.75 eV": 35, "1 eV": 37, "1.25 eV": 34, "1.5 eV": 34, "2 eV": 32, "3 eV": 23, "5 eV": 12}, "colour_CIELAB": {"L*": 81, "a*": 0, "b*": 0, "C*": 0}, "sunlight_absorbed_by_an_opaque_piece_percent": 41, "daylight_through_a_10_nm_film_percent": 14, "width_of_hyperbolic_range_eV": 0.0, "absorption_of_a_small_sphere_in_water_um2_per_um3": {"400 to 700 nm": 9.2, "700 to 1350 nm": 3.3}, "mean_interband_ε2_from_800_to_2500_nm": 38}, "structure": {"cell": {"a": 4.968, "b": 4.253, "c": 5.074, "beta": 96.88}, "sites": [["V", "2e", 0.1181, 0.25, 0.4496], ["V", "2e", 0.1412, 0.25, 0.9446], ["Ru", "2e", 0.6311, 0.25, 0.1981], ["Ge", "2e", 0.6537, 0.25, 0.7049]], "relaxed_in": "r²SCAN", "starting_structure": "a calculated one from the Alexandria database"}, "ground_state": {"method": "r²SCAN", "program": "dft", "energy_above_hull_meV_per_atom": 84, "magnetic_order": "none"}, "notes_on_the_results": {"notes": ["The free electrons' plasma energy is 3.32 eV (4.5 at 3° from c, 2.9 along b and 2.1 nearly perpendicular to the bc plane). The plasmon is given for light polarised in the direction in which the crystal conducts best. That polarisation's ε₁ first rises through zero at 0.84 eV, but with an ε₂ of 42 that is too damped to count as a plasmon. The lowest zero that is sharp, or has little loss, is the plasmon at 20.61 eV.", "For light polarised in the direction in which the crystal conducts best, the ε₂ of the transitions between bands is already over 1 at 0.3 eV, the lowest energy that is looked at, so no onset is given. A clear window, in which it stays under 1 just above the plasmon, is looked for only where the plasmon lies under 5 eV.", "At 633 nm, depending on the polarisation, the reflectance runs from 56 to 60%, a contrast of 4 points.", "The absorption of a small sphere of it in water has no strong, clear peak between 0.5 and 5 eV, but rises to 46 μm² per μm³ by 5 eV. The sphere's plasmon needs ε₁ near −3.5 and a small ε₂.", "From 2.32 eV to 3.14 eV, ε₁ is negative for one polarisation and positive for another, and that is the widest of several such stretches. But to count as hyperbolic it has to be larger in size than ε₂ in both, and no such range is 0.05 eV wide. Within that stretch it comes nearest at 2.93 eV, where ε is −3.3 + 24i along b and 3.2 + 23i perpendicular to the bc plane.", "The remaining notes are on the crystal's structure and ground state.", "Another structure of this formula, one built by analogy with a form of V₂FeGe, in space group Ama2, lies 70 meV per atom below the crystal."]}, "run_times": {"this_property": ["r²SCAN single point with independent-particle optics (8 atoms, 550 k-points, 121 bands, k·p interpolation between the k-points): 3.5 min on 4 vCPUs (Intel Xeon)."]}}